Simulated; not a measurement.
{"formula": "YScPd6", "space_group": "P4/mmm", "property": "plasma frequency and Fermi velocity", "method": {"name": "r²SCAN", "program": "The DFT code and BoltzTraP2 26.3.1", "known_error": "In our tests on 28 metals, its plasma frequencies missed the measured ones by 13% in the median and were mostly too high, most of all in the magnets Fe and FeSn, at 1.7 and 2.6 times the measured."}, "notes": ["BoltzTraP2 interpolated the bands from 936 irreducible k-points. The sums over the Fermi surface are at 300 K, without spin–orbit coupling. The plasma frequency is Drude's, unscreened. All electrons are taken to have one mean free path λ, which isn't calculated. Correlations that make electrons heavier are left out."], "structure": {"cell": {"a": 4.043, "c": 8.043}, "sites": [["Y", "1a", 0, 0, 0], ["Sc", "1b", 0, 0, 0.5], ["Pd", "1c", 0.5, 0.5, 0], ["Pd", "1d", 0.5, 0.5, 0.5], ["Pd", "4i", 0, 0.5, 0.2596]], "relaxed_in": "r²SCAN", "starting_structure": "a calculated one from the Alexandria database"}, "values": {"plasma_frequency_eV": 4.47, "rms_fermi_velocity_1e5_m_per_s": 5.08, "resistivity_times_mean_free_path_1e-16_ohm_m2": 14.9, "lowest_plasma_frequency_eV": 4.4, "highest_plasma_frequency_eV": 4.61, "resistivity_times_mean_free_path_along_best_axis_1e-16_ohm_m2": 14.2, "resistivity_times_mean_free_path_along_worst_axis_1e-16_ohm_m2": 15.2}, "ground_state": {"method": "r²SCAN", "program": "dft", "energy_above_hull_meV_per_atom": 4, "magnetic_order": "none"}, "notes_on_the_results": {"notes": ["The plasma frequency is 4.40 eV in the ab plane and 4.61 along c, with a root mean square of 4.47. On their own k-mesh, these sums have 0.49 states per eV and atom at the Fermi level.", "The resistivity times λ is 15.2 × 10⁻¹⁶ Ω m² in the ab plane and 14.2 along c, with a harmonic mean of 14.9."]}, "run_times": {"this_property": ["r²SCAN single point with band energies, 2 runs (8 atoms, 384 k-points): 12 s (bands at 65 k-points) and 16 s (bands at 160 k-points) on 4 vCPUs (AMD EPYC).", "r²SCAN single point with band energies, 5 runs (8 atoms, 384 k-points): from 10 s (bands at 369 k-points) to 18 s (bands at 936 k-points) on 16 vCPUs (AMD EPYC), summing to 78 s.", "BoltzTraP2, band interpolation and Boltzmann transport, 4 runs (8 atoms, 6 bands): from 10 s (65 irreducible k-points) to 15 s (369 irreducible k-points) on 4 vCPUs (AMD EPYC), summing to 51 s.", "Together these used 26 vCPU-minutes."]}}